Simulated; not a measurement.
{"material": "amorphous SiO₂/largely crystalline HfO₂ with an oxide layer of Po, at 10.9×10¹⁴ cations/cm²", "family": "thinner and thicker dipole layers between amorphous silica and largely crystalline hafnia", "design": {"dopant": "Po", "codopant": null, "share": 50, "cations": 12}, "added_cations_1e14_per_cm2": {"Po": 10.88}, "method": "Learned potentials made this structure. NEP89 quenched the two films, and PET-MAD relaxed them, and then, with every mass set to 25 u, melted the middle of the stack at 5000 K, held it at 3200 K for 4.5 ps, cooled it to 1400 K in 9 ps and then to 100 K, and relaxed it. r²SCAN at 500 eV (PAW, Γ point, dipole correction) then relaxed it for up to 12 steps, towards 0.12 eV/Å. Atoms tagged 0 stayed where the potentials put them, and those tagged 2 moved as one body. The undoped stacks' and crystalline oxides' values were calculated beforehand in the DFT code, with the same PAW files. A threshold shift is the vacuum step of a blank, which is the same stack with a layer of HfO₂, less this stack's. The blank's layer has as many cations as this one. What HSE06 adds to the blank is taken from a blank with eight. No cell was tested for whether bonds still join the silica to the hafnia.", "check_against_measurements": "At this dose the method failed its check. With La, Al and Y, mean shifts from the blank were 0.37 V off, where predicting no shift gives 0.29, though the three came out in the measured order. From the stack with no layer, which wasn't the check's zero, they were 0.20 V off. The measured values were interpolated or scaled from other doses, and the other elements and quantities are unchecked at this one. No measured shift was compared for Po.", "limits": "There is no silicon channel, gate metal or fixed charge, and the layer was put at the interface by hand. The potentials have no explicit long-range electrostatics. PET-MAD's energies favour large dipoles more than r²SCAN's do, so it probably exaggerates differences between layers. The slab's free faces can set its gap. The melt's height is fixed by an assumed volume for each oxide, which the added thickness mostly repeats.", "note": "This is one small glass. Its step scatters from glass to glass by 0.6 to 1.2 V, depending on the layer, so only the mean of many is a prediction. A state's shares are as the DFT code divides it among the atoms, and another division would give other shares.", "zero_of_the_shifts": "The blank only adds HfO₂ to HfO₂, which should shift nothing, yet its vacuum step lies 0.41 ± 0.05 V from that of the stack with no layer, for an unknown cause. So the zero of these shifts is unsure by about that much, and those from the blank were mostly more negative than the measured ones.", "threshold_shift_of_all_cells_V": {"mean": -0.994, "standard_error": 0.062, "cells": 125, "mean_from_the_stack_with_no_layer": -0.578}, "r2SCAN": {"vacuum_step_hafnia_less_silica_eV": -0.773, "slab_gap_eV": 2.83, "highest_filled_state_shares": {"O": 0.96, "Si": 0.04, "Hf": 0.0, "Po": 0.0}, "lowest_empty_state_shares": {"O": 0.49, "Si": 0.01, "Hf": 0.01, "Po": 0.49}, "threshold_shift_V": 0.212, "largest_force_left_eV_per_angstrom": 0.107, "dopants": {"Po": {"effective_coordination_number": 4.25, "oxygen_bond_angstrom": 2.134, "share_of_its_oxygens_on_Si": 0.45, "share_of_its_oxygens_on_Hf": 0.48}}, "Si_O_Si_bridges": 38, "oxygens_on_one_Si": 22, "O_O_bonds": 0}, "structure_from_the_learned_potentials": {"cell_angstrom": [10.5, 10.5, 31.0], "elements": "O O Si Si Si O O O Si O O Si O O Si O Si O Si Si O O O O O Si O Si O O O O Si O Si Si O O Si O O O O Si O O O O O O Si O O Si O O O O O O Si O Si O Si Si O O O Si Si O O O O O O O Hf O O Hf O Hf O Hf Hf O Hf O Hf Hf O O Hf O O O Hf O O O O O O Hf O O Hf O O Hf O O Hf O Hf O Hf O Hf Hf Hf O Hf O Hf O O O Hf O O O O O O O O O Hf O O Hf O O O O Po O O Po O O Po O O Po O O O Po O O Po O Po O O O O O Po Po Po O O Po O Po", "tags": "111000111001100110111010000111100000001000100111101011110011111010111000221111211121221112211211222122211221112111112111122122111212121122111112111111111111111111111111111111111111", "positions_angstrom": [[5.48, 9.346, 10.583], [0.033, 1.235, 9.274], [0.841, 6.303, 10.919], [5.177, 0.056, 6.781], [10.236, 8.836, 7.166], [8.065, 0.122, 8.48], [1.631, 5.006, 11.542], [1.365, 10.246, 10.617], [8.152, 1.313, 19.057], [1.141, 4.42, 7.56], [4.697, 5.555, 5.6], [1.669, 3.348, 11.626], [5.657, 6.138, 14.132], [2.021, 5.082, 5.195], [1.091, 3.98, 5.994], [9.755, 9.231, 13.11], [4.67, 7.943, 10.573], [6.965, 6.523, 6.743], [9.474, 0.036, 9.381], [4.82, 5.135, 9.338], [1.112, 6.335, 9.327], [5.476, 10.496, 8.344], [8.109, 6.734, 9.17], [4.266, 1.364, 6.381], [8.49, 2.088, 6.751], [3.159, 6.142, 5.726], [2.283, 10.496, 5.41], [5.042, 0.292, 9.876], [0.237, 2.854, 12.225], [1.901, 2.583, 10.257], [5.157, 6.702, 9.629], [9.384, 10.019, 6.371], [2.674, 8.983, 5.924], [4.204, 9.258, 6.501], [2.622, 1.268, 6.394], [8.585, 3.684, 6.407], [8.774, 4.814, 7.587], [2.877, 6.382, 7.313], [1.814, 1.043, 9.59], [6.706, 0.15, 6.174], [2.934, 7.616, 5.042], [1.292, 8.655, 6.755], [2.914, 9.538, 12.616], [8.154, 0.487, 6.902], [1.854, 2.555, 5.815], [8.867, 10.374, 10.898], [3.244, 4.825, 9.269], [2.914, 3.154, 12.697], [6.864, 3.267, 13.005], [9.471, 7.399, 6.974], [1.892, 6.131, 18.452], [7.084, 4.106, 5.816], [7.362, 5.382, 11.414], [8.444, 9.382, 12.084], [6.013, 1.404, 10.597], [4.688, 7.404, 12.105], [10.009, 3.853, 5.561], [5.543, 4.683, 7.964], [0.57, 6.729, 17.663], [9.782, 6.034, 11.143], [8.295, 6.534, 10.76], [1.248, 7.687, 11.642], [2.16, 9.013, 11.262], [2.164, 1.002, 7.953], [10.489, 4.703, 15.523], [2.068, 5.464, 8.376], [7.371, 9.836, 13.229], [3.515, 0.706, 10.015], [1.968, 4.553, 18.506], [8.352, 6.4, 7.606], [6.032, 5.204, 6.49], [10.206, 9.215, 8.747], [9.347, 3.004, 24.314], [1.841, 9.864, 23.695], [10.002, 1.372, 22.272], [1.942, 9.044, 17.825], [1.707, 1.152, 17.687], [0.219, 8.802, 15.724], [3.284, 8.265, 24.143], [2.605, 10.123, 20.603], [7.506, 4.231, 22.296], [8.95, 8.487, 20.566], [9.926, 8.348, 25.958], [5.712, 3.363, 22.84], [1.872, 1.27, 25.62], [3.053, 1.228, 23.957], [1.823, 7.596, 15.994], [4.937, 5.298, 23.121], [3.498, 10.49, 17.583], [4.101, 3.046, 24.109], [8.658, 1.085, 24.109], [0.739, 10.27, 21.919], [4.493, 8.973, 18.587], [6.782, 4.42, 24.854], [5.873, 10.198, 23.076], [7.736, 8.795, 22.211], [9.738, 6.698, 24.072], [7.184, 7.411, 25.885], [5.909, 6.284, 24.933], [4.603, 1.188, 22.398], [9.852, 9.839, 23.818], [1.476, 3.22, 23.82], [1.953, 8.316, 25.773], [6.886, 1.65, 23.286], [10.243, 3.641, 20.055], [0.598, 6.591, 25.533], [1.695, 6.48, 23.835], [2.043, 1.435, 22.264], [6.083, 7.308, 21.829], [2.173, 4.756, 22.013], [1.864, 4.695, 25.843], [3.527, 8.225, 20.369], [7.083, 7.694, 19.97], [9.149, 6.025, 15.7], [0.864, 3.155, 21.815], [7.926, 10.296, 19.604], [8.692, 4.908, 24.074], [7.011, 1.647, 17.871], [3.532, 1.444, 20.692], [0.988, 3.196, 15.113], [0.937, 6.436, 21.846], [2.995, 4.841, 24.134], [0.484, 3.053, 25.514], [4.733, 6.696, 20.568], [8.354, 8.208, 24.48], [9.868, 1.088, 25.801], [5.925, 3.089, 19.103], [10.074, 4.772, 22.365], [5.231, 4.122, 10.555], [7.351, 10.001, 24.477], [8.55, 4.489, 20.654], [9.888, 4.878, 25.854], [4.999, 3.172, 20.886], [5.368, 8.056, 23.696], [7.382, 6.573, 23.426], [0.08, 8.308, 21.88], [3.914, 6.431, 25.195], [4.28, 10.189, 24.381], [2.776, 7.842, 22.23], [5.153, 9.14, 21.445], [0.794, 2.967, 18.439], [8.96, 8.282, 18.239], [1.909, 6.836, 19.948], [0.66, 9.938, 25.407], [1.923, 2.499, 20.121], [4.513, 1.327, 16.441], [8.845, 0.398, 15.611], [3.825, 4.48, 15.015], [7.569, 5.058, 13.965], [6.899, 6.997, 17.159], [9.391, 3.959, 14.434], [8.894, 6.183, 17.738], [4.824, 3.915, 17.702], [3.05, 6.669, 17.424], [0.154, 10.057, 17.842], [3.27, 9.381, 15.709], [8.004, 7.934, 11.499], [4.416, 9.195, 13.948], [3.161, 8.336, 10.152], [6.751, 4.269, 15.697], [1.113, 5.827, 15.176], [3.859, 5.725, 13.214], [10.488, 9.844, 19.968], [7.166, 4.716, 19.228], [8.734, 9.013, 14.902], [9.421, 6.436, 20.503], [6.652, 8.787, 18.249], [7.722, 2.418, 20.157], [4.473, 1.248, 18.987], [1.571, 0.91, 14.049], [10.228, 4.139, 17.058], [6.284, 9.72, 15.872], [6.37, 1.198, 15.592], [10.267, 1.916, 13.976], [3.066, 2.246, 14.567], [3.186, 7.266, 14.38], [4.748, 0.864, 13.918], [5.095, 5.415, 16.42], [9.646, 1.583, 18.471], [6.983, 3.185, 10.946]]}, "structure_after_r2SCAN": {"cell_angstrom": [10.5, 10.5, 31.0], "elements": "O O Si Si Si O O O Si O O Si O O Si O Si O Si Si O O O O O Si O Si O O O O Si O Si Si O O Si O O O O Si O O O O O O Si O O Si O O O O O O Si O Si O Si Si O O O Si Si O O O O O O O Hf O O Hf O Hf O Hf Hf O Hf O Hf Hf O O Hf O O O Hf O O O O O O Hf O O Hf O O Hf O O Hf O Hf O Hf O Hf Hf Hf O Hf O Hf O O O Hf O O O O O O O O O Hf O O Hf O O O O Po O O Po O O Po O O Po O O O Po O O Po O Po O O O O O Po Po Po O O Po O Po", "tags": "111000111001100110111010000111100000001000100111101011110011111010111000221111211121221112211211222122211221112111112111122122111212121122111112111111111111111111111111111111111111", "positions_angstrom": [[5.434, 9.295, 10.584], [0.016, 1.22, 9.299], [0.811, 6.223, 10.927], [5.177, 0.056, 6.781], [10.236, 8.836, 7.166], [8.065, 0.122, 8.48], [1.603, 4.926, 11.563], [1.347, 10.191, 10.597], [8.074, 0.964, 18.907], [1.141, 4.42, 7.56], [4.697, 5.555, 5.6], [1.65, 3.262, 11.618], [5.659, 5.995, 14.096], [2.021, 5.082, 5.195], [1.091, 3.98, 5.994], [9.702, 9.161, 13.075], [4.644, 7.883, 10.555], [6.965, 6.523, 6.743], [9.462, 0.02, 9.386], [4.81, 5.106, 9.331], [1.084, 6.292, 9.339], [5.476, 10.496, 8.344], [8.123, 6.723, 9.172], [4.266, 1.364, 6.381], [8.49, 2.088, 6.751], [3.159, 6.142, 5.726], [2.283, 10.496, 5.41], [5.02, 0.25, 9.877], [0.23, 2.741, 12.226], [1.899, 2.547, 10.23], [5.169, 6.664, 9.616], [9.384, 10.019, 6.371], [2.674, 8.983, 5.924], [4.204, 9.258, 6.501], [2.622, 1.268, 6.394], [8.585, 3.684, 6.407], [8.774, 4.814, 7.587], [2.877, 6.382, 7.313], [1.802, 1.006, 9.58], [6.706, 0.15, 6.174], [2.934, 7.616, 5.042], [1.292, 8.655, 6.755], [2.88, 9.417, 12.566], [8.154, 0.487, 6.902], [1.854, 2.555, 5.815], [8.824, 10.334, 10.894], [3.23, 4.823, 9.282], [2.88, 3.016, 12.681], [6.814, 3.114, 12.885], [9.471, 7.399, 6.974], [1.811, 5.753, 18.306], [7.084, 4.106, 5.816], [7.35, 5.298, 11.37], [8.378, 9.324, 12.059], [5.987, 1.342, 10.633], [4.627, 7.303, 12.074], [10.009, 3.853, 5.561], [5.543, 4.683, 7.964], [0.489, 6.395, 17.56], [9.755, 5.964, 11.173], [8.273, 6.466, 10.754], [1.22, 7.614, 11.632], [2.121, 8.927, 11.207], [2.164, 1.002, 7.953], [10.373, 4.403, 15.473], [2.068, 5.464, 8.376], [7.304, 9.749, 13.213], [3.492, 0.649, 10.016], [1.889, 4.172, 18.276], [8.352, 6.4, 7.606], [6.032, 5.204, 6.49], [10.206, 9.215, 8.747], [9.267, 2.601, 24.163], [1.761, 9.461, 23.544], [9.914, 0.977, 22.131], [1.861, 8.677, 17.729], [1.629, 0.818, 17.538], [0.119, 8.494, 15.639], [3.204, 7.862, 23.993], [2.544, 9.757, 20.374], [7.428, 3.829, 22.14], [8.858, 8.097, 20.426], [9.846, 7.945, 25.808], [5.654, 2.976, 22.742], [1.792, 0.866, 25.469], [2.973, 0.825, 23.806], [1.736, 7.287, 15.887], [4.871, 4.923, 22.957], [3.384, 10.182, 17.484], [4.021, 2.643, 23.959], [8.578, 0.682, 23.958], [0.632, 9.876, 21.812], [4.415, 8.606, 18.403], [6.702, 4.018, 24.703], [5.795, 9.79, 22.932], [7.643, 8.406, 22.049], [9.658, 6.295, 23.922], [7.104, 7.008, 25.734], [5.829, 5.882, 24.782], [4.513, 0.766, 22.244], [9.772, 9.436, 23.668], [1.396, 2.817, 23.669], [1.873, 7.913, 25.623], [6.797, 1.244, 23.138], [10.157, 3.246, 19.904], [0.518, 6.188, 25.383], [1.615, 6.077, 23.684], [1.952, 1.034, 22.102], [5.976, 6.885, 21.683], [2.088, 4.354, 21.847], [1.784, 4.292, 25.692], [3.446, 7.848, 20.211], [7.006, 7.301, 19.804], [9.052, 5.753, 15.6], [0.784, 2.765, 21.669], [7.824, 9.955, 19.43], [8.611, 4.505, 23.924], [6.927, 1.331, 17.714], [3.447, 1.074, 20.559], [0.861, 2.907, 15.184], [0.893, 6.05, 21.717], [2.915, 4.438, 23.984], [0.404, 2.65, 25.363], [4.656, 6.309, 20.365], [8.274, 7.804, 24.329], [9.788, 0.685, 25.651], [5.825, 2.768, 19.021], [9.981, 4.396, 22.188], [5.209, 4.076, 10.541], [7.271, 9.598, 24.327], [8.485, 4.11, 20.518], [9.808, 4.476, 25.704], [4.91, 2.809, 20.777], [5.288, 7.653, 23.546], [7.304, 6.175, 23.266], [-0.029, 7.886, 21.72], [3.834, 6.028, 25.044], [4.199, 9.786, 24.231], [2.685, 7.457, 22.062], [5.068, 8.725, 21.279], [0.705, 2.594, 18.287], [8.928, 7.987, 18.093], [1.844, 6.425, 19.803], [0.58, 9.535, 25.257], [1.836, 2.13, 19.956], [4.442, 1.013, 16.323], [8.809, 0.141, 15.587], [3.849, 4.246, 14.889], [7.538, 4.852, 13.947], [6.804, 6.703, 17.011], [9.286, 3.667, 14.367], [8.816, 5.872, 17.661], [4.757, 3.579, 17.58], [2.97, 6.311, 17.278], [0.059, 9.66, 17.766], [3.166, 9.142, 15.605], [7.962, 7.858, 11.507], [4.336, 9.027, 13.87], [3.133, 8.254, 10.11], [6.666, 3.99, 15.593], [1.01, 5.515, 15.094], [3.909, 5.539, 13.153], [10.373, 9.511, 19.874], [7.113, 4.374, 19.06], [8.683, 8.805, 14.815], [9.323, 6.043, 20.244], [6.526, 8.448, 18.147], [7.622, 2.058, 20.003], [4.44, 0.892, 18.865], [1.556, 0.706, 13.984], [10.014, 3.895, 17.027], [6.262, 9.464, 15.858], [6.358, 0.935, 15.612], [10.271, 1.684, 13.897], [3.084, 1.991, 14.488], [3.129, 7.009, 14.304], [4.65, 0.668, 13.81], [5.026, 5.136, 16.381], [9.549, 1.223, 18.296], [6.949, 3.116, 10.867]]}, "run_times": ["melt and quench of 2 cells with the learned potential PET-MAD, 64 runs (180 atoms): 2,282 to 5,614 s each on 4 vCPUs (AMD EPYC, Intel Xeon).", "r²SCAN relaxation, 125 runs (180 atoms): 620 to 2,383 s each on 16 vCPUs (AMD EPYC, Intel Xeon).", "HSE06 single point, 4 runs (180 atoms): 995 to 1,113 s each on 16 vCPUs (AMD EPYC)."]}